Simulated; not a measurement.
{"formula": "La2RhAgC", "space_group": "P4/mmm", "property": "orbital make-up of the electronic states", "method": {"name": "r²SCAN, with Löwdin's projections of the states", "program": "our DFT code", "known_error": "In our tests on 61 crystals, our DFT code and VASP agreed within 0.05 eV on a centre and 1 point on a share nine times in ten, but another choice of orbitals often changes a share by 10 to 60% of itself, and typically moves a centre by 0.1 eV, or by 0.3 for an early metal's d and 0.7 for a metal's p."}, "notes": ["Our DFT code projects the states on free atoms' orbitals, made orthogonal by Löwdin's method, and our own script averages over energy, so counts and shares are approximate.", "A shell's centre is the mean energy of the middle 80% of its filled states, over all its element's atoms, and its marks are the means around their 10% and 90% points. Its count includes its share of the bonds, so a formally empty shell has one too.", "Energies are from the Fermi level, and states are counted down to −12 eV, or −17 for La 5d and C 2p. A shell may have gaps between its marks, so its centre is a mean and needn't be a level. Weight in a distant band can pull a mark far out, and the centre too.", "Densities of states are of both spins, and are converged to about 5%, except beside narrow peaks and in dips. Those at the Fermi level are averaged over about 0.1 eV, so beside a steep edge they take in its tail.", "The rest of the states lies in shells that aren't named, such as most elements' outer s, or in no orbital, as between the atoms. Most metals' empty p shells aren't projected on, so their neighbours' counts and shares take in part of that weight.", "The d shell of La is wide enough to take in part of the neighbours' states, so its weight in the filled states and at the Fermi level can be too high.", "The f shell of La is empty in the free atom, so its count is mixed in from other states, and its weight in the filled states and at the Fermi level depends much on the projection."], "values": {"filled_shells": {"La 5d": {"electrons_per_atom": 2.1, "centre_eV": -2.27, "lower_mark_eV": -6.0, "upper_mark_eV": -0.4}, "La 4f": {"electrons_per_atom": 0.2, "centre_eV": -2.06, "lower_mark_eV": -5.4, "upper_mark_eV": -0.3}, "Rh 4d": {"electrons_per_atom": 8.0, "centre_eV": -2.94, "lower_mark_eV": -5.3, "upper_mark_eV": -1.6}, "Ag 4d": {"electrons_per_atom": 9.8, "centre_eV": -5.13, "lower_mark_eV": -5.3, "upper_mark_eV": -4.9}, "C 2p": {"electrons_per_atom": 3.1, "centre_eV": -3.2, "lower_mark_eV": -5.6, "upper_mark_eV": -1.0}}, "states_at_the_fermi_level_per_eV_per_atom": 0.38, "mean_states_per_eV_per_atom_in_ranges_from_the_fermi_level": {"−1.5 to 0 eV": 0.49, "−0.3 to 0 eV": 0.42, "0 to 0.3 eV": 0.45, "0 to 1.5 eV": 0.89}, "shares_at_the_fermi_level_percent": {"La 5d": 53, "Rh 4d": 13, "La 4f": 6, "C 2p": 5, "Ag 4d": 2, "the rest": 22}, "states_at_the_fermi_level_per_eV_per_atom_of_its_element": {"La 5d": 0.51, "La 4f": 0.054, "Rh 4d": 0.25, "Ag 4d": 0.033, "C 2p": 0.091}}, "structure": {"cell": {"a": 5.375, "c": 3.88}, "sites": [["La", "2e", 0, 0.5, 0.5], ["Rh", "1a", 0, 0, 0], ["Ag", "1c", 0.5, 0.5, 0], ["C", "1b", 0, 0, 0.5]], "relaxed_in": "r²SCAN", "starting_structure": "a calculated one from the Alexandria database"}, "ground_state": {"method": "r²SCAN", "program": "our DFT code", "energy_above_hull_meV_per_atom": 87, "magnetic_order": "none"}, "notes_on_the_results": {"notes": ["Within 1.5 eV of the Fermi level the density of states, per eV and atom and averaged over about 0.1 eV, is highest (1.23) at +1.45 eV. Within 1.5 eV of the Fermi level it is lowest (0.36) at +0.05 eV."]}, "run_times": {"this_property": ["Our DFT code, r²SCAN single point with density of states (5 atoms, 441 k-points, 2,448-point k-mesh for the density of states): 24 s on 4 vCPUs (AMD EPYC)."]}}